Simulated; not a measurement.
{"formula": "Sc3OsC4", "space_group": "C2/m", "property": "Bader charges", "method": {"name": "r²SCAN, with Bader's analysis of the density", "program": "our DFT code", "known_error": "In our tests on over 100 crystals, our DFT code's and VASP's mean charges of an element differed by 0.01 e in the median, and by about 0.3 e at most, in perchlorates, where our DFT code's match a calculation with all the electrons."}, "notes": ["A Bader charge is not an oxidation state: in a salt it's usually smaller, and in an alloy it also counts how the atoms share the space.", "Our own script averages the atoms' charges, and gives any maximum of the density on a bond between two like atoms of a non-metal or metalloid to those atoms.", "Electrons between the atoms, as in an electride, count as an atom's unless the density has a maximum there.", "The values leave out spin–orbit coupling."], "values": {"mean_charges_e": {"Sc": 1.68, "Os": -0.15, "C": -1.22}, "mean_basin_volumes_Å3": {"Sc": 9.4, "Os": 17.2, "C": 11.8}}, "structure": {"cell": {"a": 12.795, "b": 4.465, "c": 6.703, "beta": 105.2}, "sites": [["Sc", "2a", 0, 0, 0], ["Sc", "2c", 0, 0, 0.5], ["Sc", "4i", 0.3079, 0, 0.4036], ["Sc", "4i", 0.3104, 0, 0.9056], ["Os", "4i", 0.4996, 0, 0.2648], ["C", "8j", 0.1276, 0.1613, 0.3151], ["C", "8j", 0.1287, 0.1608, 0.813]], "relaxed_in": "r²SCAN", "starting_structure": "a measured one from the Crystallography Open Database"}, "ground_state": {"method": "r²SCAN", "program": "our DFT code", "energy_above_hull_meV_per_atom": 0, "magnetic_order": "none"}, "run_times": {"this_property": ["Our DFT code, r²SCAN single point with Bader charges (16 atoms, 576 k-points): 18 s on 16 vCPUs (AMD EPYC)."]}}